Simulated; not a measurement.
{"formula": "Bi7Sb3", "space_group": "R3m", "property": "electric field gradients and quadrupole couplings", "method": {"name": "r²SCAN+rVV10", "program": "dft", "known_error": "In our tests on 74 crystals, 83 quadrupole couplings of various elements lay typically 10% from the measured ones, and within 25% four times in five, though small ones can be far off."}, "notes": ["The gradients are for atoms at rest. Vzz is the tensor's principal value of largest size. A coupling is the size of eQVzz/h, for the isotope's tabulated quadrupole moment Q (Stone, IAEA, INDC(NDS)-0833, 2021, and for Bi arXiv:2503.19488). A site's number counts its element's sites in the structure's order. The gradients are calculated with harder PAW data than usual, which can change the gradients at elements other than Bi by about a tenth.", "Spin–orbit coupling is left out, which can move the gradients at and beside Bi and Sb. In our tests it moved some heavy elements' by next to nothing, and Bi's in Bi₂Se₃ by over half."], "caution": "Some of these results are doubtful; see the notes after them.", "structure": {"cell": {"a": 4.466, "c": 59.379}, "sites": [["Bi", "3a", 0, 0, 0], ["Bi", "3a", 0, 0, 0.0924], ["Bi", "3a", 0, 0, 0.1994], ["Bi", "3a", 0, 0, 0.292], ["Bi", "3a", 0, 0, 0.5978], ["Bi", "3a", 0, 0, 0.6943], ["Bi", "3a", 0, 0, 0.8009], ["Sb", "3a", 0, 0, 0.3998], ["Sb", "3a", 0, 0, 0.4935], ["Sb", "3a", 0, 0, 0.892]], "relaxed_in": "r²SCAN+rVV10", "starting_structure": "a guess, made by putting other elements into another crystal's structure, and relaxing or resizing it with learned potentials"}, "values": {"sites": {"Bi1": {"Vzz_1e21_V_per_m2": -2.84, "asymmetry": 0.0, "Vzz_axis": "along c", "isotope": "209Bi", "quadrupole_coupling_size_MHz": 28.9, "highest_NQR_line_MHz": 4.82}, "Bi2": {"Vzz_1e21_V_per_m2": -12.2, "asymmetry": 0.0, "Vzz_axis": "along c", "isotope": "209Bi", "quadrupole_coupling_size_MHz": 125, "highest_NQR_line_MHz": 20.8}, "Bi3": {"Vzz_1e21_V_per_m2": -7.37, "asymmetry": 0.0, "Vzz_axis": "along c", "isotope": "209Bi", "quadrupole_coupling_size_MHz": 75.2, "highest_NQR_line_MHz": 12.5}, "Bi4": {"Vzz_1e21_V_per_m2": -2.87, "asymmetry": 0.0, "Vzz_axis": "along c", "isotope": "209Bi", "quadrupole_coupling_size_MHz": 29.3, "highest_NQR_line_MHz": 4.89}, "Bi5": {"Vzz_1e21_V_per_m2": -0.92, "asymmetry": 0.0, "Vzz_axis": "along c", "isotope": "209Bi", "quadrupole_coupling_size_MHz": 9.35, "highest_NQR_line_MHz": 1.56}, "Bi6": {"Vzz_1e21_V_per_m2": -1.61, "asymmetry": 0.0, "Vzz_axis": "along c", "isotope": "209Bi", "quadrupole_coupling_size_MHz": 16.4, "highest_NQR_line_MHz": 2.74}, "Bi7": {"Vzz_1e21_V_per_m2": -12.3, "asymmetry": 0.0, "Vzz_axis": "along c", "isotope": "209Bi", "quadrupole_coupling_size_MHz": 125, "highest_NQR_line_MHz": 20.9}, "Sb1": {"Vzz_1e21_V_per_m2": -6.32, "asymmetry": 0.0, "isotope": "121Sb", "quadrupole_coupling_size_MHz": 83.0, "highest_NQR_line_MHz": 24.9}, "Sb2": {"Vzz_1e21_V_per_m2": -7.26, "asymmetry": 0.0, "isotope": "121Sb", "quadrupole_coupling_size_MHz": 95.3, "highest_NQR_line_MHz": 28.6}, "Sb3": {"Vzz_1e21_V_per_m2": -6.02, "asymmetry": 0.0, "isotope": "121Sb", "quadrupole_coupling_size_MHz": 79.0, "highest_NQR_line_MHz": 23.7}}}, "ground_state": {"method": "r²SCAN+rVV10", "program": "dft", "energy_above_hull_meV_per_atom": 12, "magnetic_order": "none"}, "notes_on_the_results": {"notes": ["At Bi5, a coarser mesh of k-points changes the gradient by 8%.", "By Löwdin's projections, Bi2's p orbital along the axis of Vzz holds 1.08 electrons, and the two across it 1.00 each on average; Bi3's p orbital along the axis of Vzz holds 1.04 electrons, and the two across it 0.99 each on average; Bi7's p orbital along the axis of Vzz holds 1.07 electrons, and the two across it 0.99 each on average. These counts move charge from anions to cations, so they compare only between sites with like neighbours, and to about 0.03 electron. In our tests an imbalance of under 0.2 electron followed the gradient poorly.", "At Sb1, Sb2 and Sb3, a coarser mesh of k-points may change the gradient by up to a quarter, or by 0.04 × 10²¹ V/m² where it is small."]}, "run_times": {"this_property": ["r²SCAN+rVV10 single point with electric field gradients, 2 runs (10 atoms, 800 eV cutoff): 77 s (675 k-points) and 91 s (1,323 k-points) on 16 vCPUs (AMD EPYC).", "r²SCAN+rVV10 single point (10 atoms, 242 k-points): 86 s on 4 vCPUs (AMD EPYC).", "Together these used 51 vCPU-minutes."]}}